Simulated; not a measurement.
{"formula": "Nb5Fe4P4", "space_group": "I4/m", "property": "plasma frequency and Fermi velocity", "method": {"name": "r²SCAN", "program": "The DFT code and BoltzTraP2 26.3.1", "known_error": "In our tests on 28 metals, its plasma frequencies missed the measured ones by 13% in the median and were mostly too high, most of all in the magnets Fe and FeSn, at 1.7 and 2.6 times the measured."}, "notes": ["BoltzTraP2 interpolated the bands from 1577 irreducible k-points. The sums over the Fermi surface are at 300 K, without spin–orbit coupling. The plasma frequency is Drude's, unscreened. All electrons are taken to have one mean free path λ, which isn't calculated. Correlations that make electrons heavier are left out.", "These are the figures of the magnetic order that is given, and can change much with that order.", "The remaining notes are on the crystal's structure and ground state.", "r²SCAN puts the magnetic metals Cr, Fe and Co too low in energy beside many of their compounds, so one that has been made can seem unstable, most of all where that element is among its competing phases.", "r²SCAN can give a metal moments that are too large, or that the real one lacks, and can choose the wrong order."], "structure": {"cell": {"a": 10.091, "c": 3.487}, "sites": [["Nb", "2a", 0, 0, 0], ["Nb", "8h", 0.3035, 0.3696, 0], ["Fe", "8h", 0.103, 0.5814, 0], ["P", "8h", 0.0569, 0.2533, 0]], "relaxed_in": "r²SCAN", "starting_structure": "a calculated one from the Open Quantum Materials Database"}, "values": {"plasma_frequency_eV": 1.77, "rms_fermi_velocity_1e5_m_per_s": 1.9, "resistivity_times_mean_free_path_1e-16_ohm_m2": 32.3, "lowest_plasma_frequency_eV": 1.67, "highest_plasma_frequency_eV": 1.95, "resistivity_times_mean_free_path_along_best_axis_1e-16_ohm_m2": 26.5, "resistivity_times_mean_free_path_along_worst_axis_1e-16_ohm_m2": 36.4}, "ground_state": {"method": "r²SCAN", "program": "dft", "energy_above_hull_meV_per_atom": 1, "magnetic_order": "antiferromagnetic"}, "notes_on_the_results": {"notes": ["The plasma frequency is 1.67 eV in the ab plane and 1.95 along c, with a root mean square of 1.77. On their own k-mesh, these sums have 0.45 states per eV and atom at the Fermi level.", "The resistivity times λ is 36.4 × 10⁻¹⁶ Ω m² in the ab plane and 26.5 along c, with a harmonic mean of 32.3."]}, "run_times": {"this_property": ["r²SCAN single point with band energies, 14 runs (26 atoms, 252 k-points, spin-polarised): from 27 s (bands at 40 k-points) to 1.8 min (bands at 320 k-points) on 16 vCPUs, summing to 19 min.", "BoltzTraP2, band interpolation and Boltzmann transport, 5 runs (26 atoms, 26 bands): from 5 s (40 irreducible k-points) to 22 s (1,577 irreducible k-points) on 4 vCPUs (AMD EPYC), summing to 46 s.", "Together these used 5.0 vCPU-hours."]}}